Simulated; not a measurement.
{"material": "amorphous SiO₂/largely crystalline HfO₂ with an oxide layer of 75% Sn and 25% Mg", "family": "dipole layers between amorphous silica and largely crystalline hafnia", "design": {"dopant": "Sn", "codopant": "Mg", "share": 25}, "added_cations_1e14_per_cm2": {"Mg": 1.81, "Sn": 5.44}, "method": "Learned potentials made this structure. NEP89 quenched the two films, and PET-MAD relaxed them, and then, with every mass set to 25 u, melted the middle of the stack at 5000 K, held it at 3200 K for 4.5 ps, cooled it to 1400 K in 9 ps and then to 100 K, and relaxed it. r²SCAN at 500 eV (PAW, Γ point, dipole correction) then relaxed it for up to 12 steps, towards 0.12 eV/Å. Atoms tagged 0 stayed where the potentials put them, and those tagged 2 moved as one body. The undoped stacks' and crystalline oxides' values were calculated beforehand in the DFT code, with the same PAW files. A threshold shift is the vacuum step of a blank, which is the same stack with a layer of HfO₂, less this stack's.", "check_against_measurements": "This method missed its check: for six elements, differences between mean shifts were 0.32 V off, where 0.25 was allowed and predicting no change gives 0.44. That supports a large change's direction, and not its size. The other quantities are unchecked. No measured shift was compared for Sn.", "limits": "There is no silicon channel, gate metal or fixed charge, and the layer was put at the interface by hand. The potentials have no explicit long-range electrostatics. PET-MAD's energies favour large dipoles more than r²SCAN's do, so it probably exaggerates differences between layers. The slab's free faces can set its gap. The melt's height is fixed by an assumed volume for each oxide, which the added thickness mostly repeats.", "note": "This is one small glass. Its step scatters from glass to glass by 0.6 to 1.2 V, depending on the layer, so only the mean of many is a prediction. A state's shares are as the DFT code divides it among the atoms, and another division would give other shares.", "zero_of_the_shifts": "The blank only adds HfO₂ to HfO₂, which should shift nothing, yet its vacuum step lies 0.26 ± 0.05 V from that of the stack with no layer, for an unknown cause. So the zero of these shifts is unsure by about that much, and those from the blank were mostly more negative than the measured ones. This layer's mean shift is negative from the blank and positive from the stack with no layer, so the calculation doesn't show which way it moves a threshold.", "threshold_shift_of_all_cells_V": {"mean": -0.098, "standard_error": 0.077, "cells": 116, "mean_from_the_stack_with_no_layer": 0.179}, "r2SCAN": {"vacuum_step_hafnia_less_silica_eV": -0.653, "slab_gap_eV": 2.599, "highest_filled_state_shares": {"Si": 0.0, "O": 0.95, "Hf": 0.04, "Sn": 0.01, "Mg": 0.0}, "lowest_empty_state_shares": {"Si": 0.06, "O": 0.56, "Hf": 0.02, "Sn": 0.35, "Mg": 0.01}, "threshold_shift_V": -0.827, "largest_force_left_eV_per_angstrom": 0.112, "dopants": {"Mg": {"effective_coordination_number": 4.1, "oxygen_bond_angstrom": 1.993, "share_of_its_oxygens_on_Si": 0.44, "share_of_its_oxygens_on_Hf": 0.78}, "Sn": {"effective_coordination_number": 5.02, "oxygen_bond_angstrom": 2.045, "share_of_its_oxygens_on_Si": 0.38, "share_of_its_oxygens_on_Hf": 0.69}}, "Si_O_Si_bridges": 41, "oxygens_on_one_Si": 14, "O_O_bonds": 0}, "structure_from_the_learned_potentials": {"cell_angstrom": [10.5, 10.5, 29.0], "elements": "Si O Si O O O O O O Si O O Si O O O Si O O O Si O O O Si O O O O O Si O Si Si Si Si Si Si O O O O O Si Si O O O Si O O Si O Si Si O O Si O Si O O O O Si O O O O O Si O O Hf O O O O O O O O Hf Hf O Hf O O Hf O O O O O O O O O Hf Hf Hf Hf Hf Hf Hf O Hf O O O O O Hf Hf Hf Hf O O O Hf O O O Hf O O O Hf O O O O O Hf Hf O O O O Hf O Hf O O O Sn O O O Sn O O O O Mg O Mg O O Sn O Sn Sn Sn O O", "tags": "0010100110000100011111110000010100001110001101101101011001100100011011102112212211121121212121122212121112211112112122112222112222121221121212211111111111111111111111", "positions_angstrom": [[4.132, 8.754, 5.947], [2.688, 8.373, 5.246], [4.216, 5.648, 14.371], [7.721, 10.191, 6.309], [5.005, 0.063, 17.731], [3.812, 10.216, 6.555], [1.936, 1.716, 6.066], [4.29, 2.53, 10.326], [3.475, 9.123, 12.333], [5.612, 3.394, 6.659], [0.353, 2.418, 8.156], [10.269, 0.332, 6.662], [8.254, 7.881, 8.483], [0.686, 4.363, 11.841], [8.756, 3.938, 7.918], [3.432, 5.638, 8.366], [9.342, 2.672, 8.749], [2.15, 1.026, 10.815], [1.541, 6.766, 12.597], [6.793, 2.792, 10.779], [4.113, 8.828, 10.87], [5.467, 5.022, 10.471], [0.038, 1.334, 19.784], [1.465, 6.142, 9.992], [0.407, 1.832, 6.617], [3.043, 1.366, 8.335], [9.001, 9.326, 8.466], [4.945, 4.82, 6.236], [0.233, 7.231, 5.567], [9.721, 6.398, 11.423], [9.237, 6.753, 6.006], [3.144, 8.079, 9.835], [8.638, 3.799, 6.291], [2.546, 6.866, 8.991], [3.883, 5.871, 6.811], [1.753, 7.31, 6.093], [0.766, 5.962, 11.446], [7.38, 2.532, 12.293], [4.4, 10.314, 10.21], [9.83, 2.774, 5.79], [2.514, 5.866, 5.915], [5.71, 3.415, 8.264], [0.887, 4.896, 16.458], [1.617, 0.974, 12.354], [7.04, 8.724, 6.09], [2.676, 1.514, 13.387], [9.543, 2.914, 10.298], [8.46, 1.379, 8.271], [5.572, 3.477, 9.911], [9.816, 8.349, 18.672], [4.424, 7.41, 6.836], [8.377, 7.269, 11.522], [5.634, 8.903, 5.285], [5.637, 6.222, 11.59], [10.058, 3.215, 11.789], [9.16, 6.843, 7.629], [8.917, 5.226, 5.578], [3.489, 1.162, 9.891], [7.928, 7.491, 9.98], [3.354, 1.25, 6.767], [6.888, 8.104, 7.611], [4.619, 5.844, 12.801], [7.098, 3.296, 5.994], [4.581, 2.198, 6.255], [8.854, 0.055, 7.421], [7.871, 0.988, 12.495], [6.191, 2.975, 13.357], [1.863, 7.658, 7.713], [7.169, 6.35, 12.13], [5.31, 7.734, 11.045], [4.282, 0.724, 16.411], [8.114, 7.74, 5.343], [9.172, 1.555, 23.7], [6.893, 3.388, 19.173], [1.318, 3.336, 18.783], [6.363, 1.552, 23.75], [9.173, 5.057, 23.698], [3.378, 4.199, 14.505], [1.433, 3.304, 21.939], [3.928, 8.553, 23.701], [5.28, 2.233, 19.258], [8.312, 2.47, 15.622], [1.704, 5.652, 18.302], [10.467, 10.302, 23.327], [5.641, 7.891, 16.47], [1.323, 1.239, 18.182], [3.923, 1.56, 23.696], [2.796, 1.493, 19.928], [7.8, 1.554, 22.227], [7.91, 1.619, 20.106], [3.964, 6.803, 21.741], [8.94, 3.089, 18.236], [9.179, 8.555, 23.701], [3.267, 4.293, 17.583], [8.115, 4.966, 15.279], [3.92, 5.057, 23.702], [6.362, 5.053, 23.751], [3.958, 3.31, 21.741], [9.462, 4.061, 16.531], [5.217, 6.804, 23.327], [7.159, 6.342, 16.549], [2.552, 5.055, 22.225], [10.061, 3.427, 19.834], [8.823, 6.765, 19.462], [4.623, 6.768, 19.733], [6.683, 3.304, 21.938], [10.47, 6.804, 23.323], [0.878, 9.992, 12.724], [9.441, 10.123, 15.065], [8.912, 5.729, 17.605], [6.871, 6.942, 18.573], [9.209, 3.303, 21.744], [10.183, 8.623, 16.687], [2.246, 3.461, 16.113], [7.8, 5.054, 22.227], [3.803, 10.128, 19.593], [9.212, 10.302, 21.743], [1.113, 5.054, 23.748], [7.999, 8.657, 20.193], [9.053, 10.348, 19.518], [1.113, 1.553, 23.754], [6.369, 8.555, 23.753], [6.686, 10.303, 21.935], [5.212, 3.304, 23.325], [2.438, 9.936, 18.071], [8.42, 7.862, 16.218], [6.688, 6.805, 21.94], [5.22, 10.302, 23.325], [1.436, 10.304, 21.939], [3.963, 10.301, 21.744], [5.368, 4.866, 19.69], [9.213, 6.805, 21.741], [0.518, 2.352, 16.415], [2.555, 8.555, 22.227], [2.549, 1.554, 22.228], [2.909, 8.478, 20.21], [2.832, 5.215, 20.069], [1.439, 6.806, 21.933], [3.777, 9.915, 15.571], [10.463, 3.303, 23.327], [1.248, 7.379, 17.301], [7.805, 8.554, 22.228], [1.12, 8.552, 23.75], [5.125, 1.821, 15.48], [5.327, 8.746, 19.551], [6.44, 8.988, 17.894], [3.361, 7.001, 14.824], [3.026, 1.694, 16.905], [10.298, 0.02, 17.599], [6.617, 3.461, 15.383], [1.382, 8.734, 15.283], [3.554, 6.903, 18.056], [7.818, 10.372, 17.854], [8.678, 3.49, 12.591], [8.987, 0.923, 16.44], [0.184, 1.828, 12.419], [4.283, 2.435, 13.708], [0.1, 5.476, 19.562], [5.562, 5.349, 15.239], [3.025, 8.313, 16.637], [8.092, 4.823, 20.14], [2.166, 8.345, 13.548], [3.753, 3.442, 19.507], [9.308, 10.28, 13.158], [6.607, 4.094, 17.305], [8.642, 8.625, 12.341]]}, "structure_after_r2SCAN": {"cell_angstrom": [10.5, 10.5, 29.0], "elements": "Si O Si O O O O O O Si O O Si O O O Si O O O Si O O O Si O O O O O Si O Si Si Si Si Si Si O O O O O Si Si O O O Si O O Si O Si Si O O Si O Si O O O O Si O O O O O Si O O Hf O O O O O O O O Hf Hf O Hf O O Hf O O O O O O O O O Hf Hf Hf Hf Hf Hf Hf O Hf O O O O O Hf Hf Hf Hf O O O Hf O O O Hf O O O Hf O O O O O Hf Hf O O O O Hf O Hf O O O Sn O O O Sn O O O O Mg O Mg O O Sn O Sn Sn Sn O O", "tags": "0010100110000100011111110000010100001110001101101101011001100100011011102112212211121121212121122212121112211112112122112222112222121221121212211111111111111111111111", "positions_angstrom": [[4.132, 8.754, 5.947], [2.688, 8.373, 5.246], [4.177, 5.522, 14.124], [7.721, 10.191, 6.309], [4.92, -0.286, 17.203], [3.812, 10.216, 6.555], [1.936, 1.716, 6.066], [4.388, 2.524, 10.37], [3.635, 9.214, 12.216], [5.612, 3.394, 6.659], [0.353, 2.418, 8.156], [10.269, 0.332, 6.662], [8.254, 7.881, 8.483], [0.761, 4.405, 11.879], [8.756, 3.938, 7.918], [3.432, 5.638, 8.366], [9.342, 2.672, 8.749], [2.295, 1.103, 10.893], [1.571, 6.948, 12.44], [6.949, 2.781, 10.557], [4.203, 8.849, 10.751], [5.569, 5.026, 10.396], [-0.005, 1.044, 19.413], [1.449, 6.126, 9.942], [0.407, 1.832, 6.617], [3.043, 1.366, 8.335], [9.001, 9.326, 8.466], [4.945, 4.82, 6.236], [0.233, 7.231, 5.567], [9.723, 6.31, 11.414], [9.237, 6.753, 6.006], [3.148, 8.086, 9.817], [8.638, 3.799, 6.291], [2.546, 6.866, 8.991], [3.883, 5.871, 6.811], [1.753, 7.31, 6.093], [0.8, 6.002, 11.426], [7.473, 2.479, 12.081], [4.469, 10.327, 10.063], [9.83, 2.774, 5.79], [2.514, 5.866, 5.915], [5.71, 3.415, 8.264], [0.862, 4.507, 15.935], [1.602, 1.032, 12.362], [7.04, 8.724, 6.09], [2.528, 1.634, 13.516], [9.642, 2.99, 10.256], [8.46, 1.379, 8.271], [5.651, 3.486, 9.878], [9.774, 8.04, 18.3], [4.424, 7.41, 6.836], [8.409, 7.219, 11.475], [5.634, 8.903, 5.285], [5.684, 6.261, 11.478], [10.11, 3.286, 11.754], [9.16, 6.843, 7.629], [8.917, 5.226, 5.578], [3.558, 1.183, 9.87], [7.942, 7.382, 9.934], [3.354, 1.25, 6.767], [6.888, 8.104, 7.611], [4.568, 5.921, 12.588], [7.098, 3.296, 5.994], [4.581, 2.198, 6.255], [8.854, 0.055, 7.421], [7.985, 0.944, 12.2], [6.18, 2.846, 13.026], [1.863, 7.658, 7.713], [7.17, 6.379, 12.123], [5.398, 7.756, 10.865], [4.191, 0.385, 15.893], [8.114, 7.74, 5.343], [9.119, 1.235, 23.252], [6.845, 3.018, 18.773], [1.19, 3.028, 18.325], [6.31, 1.232, 23.302], [9.12, 4.737, 23.25], [3.362, 4.082, 14.089], [1.38, 2.984, 21.49], [3.876, 8.233, 23.253], [5.228, 1.853, 18.85], [8.246, 2.158, 15.159], [1.632, 5.214, 17.841], [10.414, 9.982, 22.879], [5.742, 7.648, 15.989], [1.267, 0.958, 17.779], [3.87, 1.24, 23.248], [2.741, 1.193, 19.467], [7.748, 1.234, 21.779], [7.872, 1.321, 19.672], [3.912, 6.483, 21.293], [8.871, 2.705, 17.75], [9.126, 8.235, 23.252], [3.178, 3.85, 17.092], [8.038, 4.654, 14.895], [3.868, 4.737, 23.254], [6.309, 4.733, 23.303], [3.905, 2.99, 21.293], [9.422, 3.769, 16.088], [5.164, 6.484, 22.879], [7.132, 6.078, 16.124], [2.499, 4.735, 21.777], [9.959, 3.088, 19.392], [8.784, 6.427, 19.04], [4.606, 6.438, 19.296], [6.63, 2.984, 21.489], [10.417, 6.484, 22.874], [0.945, 10.038, 12.646], [9.356, 9.907, 14.862], [8.871, 5.384, 17.198], [6.813, 6.619, 18.156], [9.156, 2.983, 21.295], [10.113, 8.344, 16.315], [2.182, 3.031, 15.526], [7.747, 4.734, 21.778], [3.774, 9.824, 19.165], [9.159, 9.982, 21.295], [1.061, 4.734, 23.3], [7.926, 8.336, 19.752], [9.039, 10.007, 19.116], [1.06, 1.233, 23.306], [6.317, 8.235, 23.304], [6.634, 9.983, 21.487], [5.16, 2.984, 22.877], [2.375, 9.602, 17.674], [8.473, 7.494, 15.728], [6.635, 6.485, 21.492], [5.167, 9.982, 22.877], [1.384, 9.984, 21.49], [3.91, 9.981, 21.296], [5.32, 4.522, 19.271], [9.16, 6.485, 21.292], [0.433, 1.983, 15.984], [2.503, 8.235, 21.779], [2.496, 1.234, 21.78], [2.878, 8.169, 19.756], [2.788, 4.864, 19.601], [1.386, 6.486, 21.485], [3.633, 9.547, 15.082], [10.41, 2.983, 22.879], [1.137, 6.981, 16.942], [7.752, 8.234, 21.78], [1.067, 8.232, 23.302], [5.04, 1.513, 15.002], [5.276, 8.44, 19.1], [6.406, 8.703, 17.479], [3.321, 6.842, 14.634], [2.939, 1.314, 16.432], [10.254, -0.275, 17.297], [6.549, 3.165, 15.051], [1.273, 8.548, 15.059], [3.541, 6.525, 17.616], [7.773, 10.085, 17.481], [8.689, 3.496, 12.488], [8.973, 0.761, 16.206], [0.192, 1.876, 12.355], [4.276, 2.395, 13.278], [0.043, 5.135, 19.134], [5.524, 5.114, 14.931], [2.849, 8.0, 16.404], [8.041, 4.482, 19.689], [2.368, 8.428, 13.457], [3.734, 3.113, 19.036], [9.345, 10.251, 12.997], [6.5, 3.726, 16.939], [8.708, 8.634, 12.142]]}, "run_times": ["melt and quench of 2 cells with the learned potential PET-MAD, 64 runs (166 atoms): 2,126 to 6,181 s each on 4 vCPUs (AMD EPYC, Intel Xeon).", "r²SCAN relaxation, 127 runs (166 atoms): 137 to 1,280 s each on 16 vCPUs (AMD EPYC, Intel Xeon).", "HSE06 single point, 4 runs (166 atoms): 487 to 764 s each on 16 vCPUs (AMD EPYC, Intel Xeon)."]}